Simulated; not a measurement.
{"formula": "MnH2Cl2", "space_group": "C2/m", "property": "Bader charges", "method": {"name": "r²SCAN+U+rVV10 (U = 1.7 eV on Mn), with Bader's analysis of the density", "program": "our DFT code", "known_error": "In our tests on over 100 crystals, our DFT code's and VASP's mean charges of an element differed by 0.01 e in the median, and by about 0.3 e at most, in perchlorates, where our DFT code's match a calculation with all the electrons."}, "notes": ["A Bader charge is not an oxidation state: in a salt it's usually smaller, and in an alloy it also counts how the atoms share the space.", "Our own script averages the atoms' charges, and gives any maximum of the density on a bond between two like atoms of a non-metal or metalloid to those atoms.", "The remaining notes are on the crystal's structure and ground state.", "In our tests on five chlorides and bromides, the gap in r²SCAN with a U was up to 1.5 eV too narrow.", "r²SCAN+U+rVV10 can choose the wrong magnetic order, or give one to a crystal that really has none."], "caution": "The crystal's structure or ground state is in some doubt; see the notes after the results.", "values": {"mean_charges_e": {"Mn": 1.45, "H": 0.0, "Cl": -0.72}, "mean_basin_volumes_Å3": {"Mn": 11.2, "H": 10.1, "Cl": 29.7}}, "structure": {"cell": {"a": 6.384, "b": 3.688, "c": 8.172, "beta": 90.67}, "sites": [["Mn", "2a", 0, 0, 0], ["H", "4i", 0.0561, 0, 0.513], ["Cl", "4i", 0.3309, 0, 0.8294]], "relaxed_in": "r²SCAN+U+rVV10 (U = 1.7 eV on Mn)", "starting_structure": "a calculated one from the Alexandria database"}, "ground_state": {"method": "r²SCAN+U+rVV10", "program": "our DFT code", "energy_above_hull_meV_per_atom": 8, "magnetic_order": "ferromagnetic", "kind_of_order_is_decided_in_this_method": false}, "notes_on_the_results": {"notes": ["The basins leave out 6% of the cell, where the density is under 0.001 electrons per bohr³.", "The remaining notes are on the crystal's structure and ground state.", "The magnetic order is undecided, since the lowest states are too close to rank with confidence."]}, "run_times": {"this_property": ["Our DFT code, r²SCAN+U+rVV10 single point with Bader charges (5 atoms, 400 k-points, spin-polarised): 25 s on 4 vCPUs (Intel Xeon)."]}}